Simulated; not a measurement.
{"formula": "Ba3F8", "space_group": "Cm", "property": "phonon spectrum", "method": {"name": "harmonic phonons by finite displacements in r²SCAN", "program": "Our DFT code for the forces and phonopy 4.13 for the interpolation, with our own scripts for the force constants and sums", "known_error": "In our tests of r²SCAN, 11 of 136 crystals with a measured structure had an imaginary mode, and in 7 crystals whose lowest mode was at 20i to 73i cm⁻¹, VASP's lay within 9 cm⁻¹ of it."}, "notes": ["The force constants are from frozen waves at 6 distinct wavevectors, on a superlattice that is at least 8 Å across.", "The LO–TO splitting is from Born charges and ε∞ found by perturbation theory in our DFT code with PBEsol, on the crystal as relaxed in PBEsol, so the longitudinal modes and the highest frequency are less sure than the rest.", "The optical frequencies at Γ are without the shift of the longitudinal modes.", "The zone's boundary is listed only where a wave doubles the cell.", "The dispersion's lines are in the reciprocal axes of the conventional cell, and run from Γ up to the wave that doubles the primitive cell. A point with * is interpolated, which is least sure for the lowest branches, and can make a real mode imaginary. At ζ = 0 the longitudinal modes have their shift for that direction. On a superlattice under 10 Å across, a low mode with * can be off by half or more, as one was in our test of HfVGe. A mode with * that lies below the lowest calculated one may be the interpolation's own error.", "A negative frequency is an imaginary one.", "Wavevectors q are in the reciprocal axes of the conventional cell. After ≡ comes the shortest equivalent one.", "The remaining notes are on the crystal's structure and ground state.", "Where the moments lie on non-metals, the gap in r²SCAN can be far narrower than a hybrid functional's.", "r²SCAN can choose the wrong magnetic order, or give one to a crystal that really has none."], "caution": "Some of these results are doubtful; see the notes after them.", "values": {"has_imaginary_modes": true, "most_imaginary_frequency_cm-1": -25, "most_imaginary_at": "q = (1/2, 1/2, 0)", "highest_frequency_cm-1": 445, "optical_frequencies_at_gamma_cm-1": [-24, 51, 70, 74, 84, 88, 96, 105, 121, 124, 138, 140, 148, 154, 163, 166, 171, 179, 180, 193, 198, 227, 237, 252, 281, 282, 288, 300, 422, 442], "highest_longitudinal_frequency_at_gamma_cm-1": 445, "frequencies_at_zone_boundary_cm-1": {"q = (1/2, 1/2, 0)": [-25, 35, 45, 51, 61, 67, 68, 76, 77, 96, 111, 122, 132, 136, 140, 146, 157, 160, 166, 171, 179, 192, 204, 210, 233, 244, 279, 283, 283, 293, 322, 422, 443], "q = (1, 0, 1/2) ≡ (0, 1, 1/2)": [-20, 36, 47, 54, 70, 74, 76, 76, 87, 106, 109, 115, 124, 136, 137, 158, 164, 166, 174, 177, 181, 196, 196, 202, 223, 242, 253, 256, 265, 324, 332, 423, 441], "q = (1, 0, 0) ≡ (0, 1, 0)": [24, 33, 44, 52, 57, 63, 65, 82, 85, 87, 97, 99, 130, 136, 141, 144, 159, 160, 171, 178, 179, 185, 199, 217, 238, 238, 273, 284, 286, 301, 332, 422, 442], "q = (0, 0, 1/2)": [29, 34, 52, 54, 61, 69, 84, 92, 94, 99, 109, 116, 129, 138, 140, 153, 162, 165, 170, 177, 191, 194, 198, 198, 223, 237, 246, 262, 262, 324, 335, 423, 444], "q = (1/2, 1/2, 1/2)": [39, 46, 50, 60, 67, 69, 79, 81, 93, 100, 110, 117, 123, 135, 137, 156, 160, 166, 169, 180, 187, 193, 202, 207, 222, 244, 247, 253, 259, 327, 332, 422, 443]}, "dispersion_cm-1": {"(ζ, 0, 0)": {"ζ = 0": [-24, 0, 0, 0, 51, 70, 74, 88, 89, 97, 105, 121, 131, 138, 145, 151, 154, 163, 168, 171, 180, 180, 198, 224, 227, 237, 277, 282, 284, 288, 314, 422, 445], "ζ = 1/2*": [8, 27, 34, 51, 51, 66, 69, 74, 88, 103, 113, 114, 132, 137, 145, 147, 153, 157, 163, 174, 180, 191, 206, 209, 236, 239, 280, 282, 287, 290, 320, 422, 443], "ζ = 1": [24, 33, 44, 52, 57, 63, 65, 82, 85, 87, 97, 99, 130, 136, 141, 144, 159, 160, 171, 178, 179, 185, 199, 217, 238, 238, 273, 284, 286, 301, 332, 422, 442]}, "(0, ζ, 0)": {"ζ = 0": [-24, 0, 0, 0, 52, 70, 74, 84, 88, 96, 109, 124, 129, 139, 140, 148, 154, 164, 166, 179, 179, 180, 193, 220, 227, 252, 276, 281, 282, 300, 317, 422, 442], "ζ = 1/3*": [-30, 19, 31, 35, 54, 69, 71, 81, 86, 92, 108, 111, 131, 138, 141, 147, 156, 161, 171, 177, 181, 183, 193, 219, 229, 249, 275, 282, 283, 300, 321, 422, 442], "ζ = 1/2*": [-29, 27, 39, 49, 57, 66, 68, 77, 84, 91, 102, 107, 131, 137, 142, 147, 157, 161, 172, 177, 181, 184, 195, 218, 231, 247, 274, 283, 285, 300, 325, 422, 442], "ζ = 1": [24, 33, 44, 52, 57, 63, 65, 82, 85, 87, 97, 99, 130, 136, 141, 144, 159, 160, 171, 178, 179, 185, 199, 217, 238, 238, 273, 284, 286, 301, 332, 422, 442]}, "(0, 0, ζ)": {"ζ = 0": [-24, 0, 0, 0, 51, 70, 76, 85, 89, 102, 105, 121, 124, 138, 144, 154, 163, 165, 171, 179, 180, 186, 195, 198, 227, 237, 253, 282, 288, 298, 339, 424, 443], "ζ = 1/24*": [-24, 5, 12, 14, 52, 70, 76, 85, 89, 102, 105, 121, 124, 137, 144, 154, 163, 165, 172, 178, 179, 187, 195, 198, 227, 236, 253, 280, 291, 298, 339, 424, 443], "ζ = 1/4*": [14, 27, 46, 52, 67, 73, 78, 86, 89, 105, 107, 110, 125, 132, 140, 154, 163, 166, 172, 178, 182, 192, 197, 199, 228, 233, 252, 260, 283, 312, 338, 423, 443], "ζ = 1/2": [29, 34, 52, 54, 61, 69, 84, 92, 94, 99, 109, 116, 129, 138, 140, 153, 162, 165, 170, 177, 191, 194, 198, 198, 223, 237, 246, 262, 262, 324, 335, 423, 444]}}, "density_of_states": {"bin_width_cm-1": 25, "percent_of_modes": [2, 7, 11, 9, 8, 9, 12, 10, 4, 6, 6, 3, 3, 2, 0, 0, 3, 3], "percent_imaginary": 0.6}, "mean_frequency_cm-1": null, "zero_point_energy_meV_per_atom": null, "vibrational_entropy_J_per_K_mol_atoms": null, "isochoric_heat_capacity_J_per_K_mol_atoms": null}, "structure": {"cell": {"a": 7.738, "b": 11.626, "c": 4.328, "beta": 94.58}, "sites": [["Ba", "2a", 0, 0, 0], ["Ba", "4b", 0.0308, 0.3181, 0.4941], ["F", "2a", 0.4301, 0, 0.1047], ["F", "2a", 0.6386, 0, 0.8808], ["F", "4b", 0.1124, 0.2192, 0.0089], ["F", "4b", 0.2144, 0.0832, 0.5301], ["F", "4b", 0.3554, 0.3732, 0.4862]], "relaxed_in": "r²SCAN", "starting_structure": "a calculated one from the Alexandria database"}, "ground_state": {"method": "r²SCAN", "program": "our DFT code", "energy_above_hull_meV_per_atom": 74, "magnetic_order": "ferromagnetic", "kind_of_order_is_decided_in_this_method": false}, "notes_on_the_results": {"notes": ["There are imaginary modes at 3 of the 6 wavevectors that were calculated. The lowest calculated mode is 25i cm⁻¹ at q = (1/2, 1/2, 0). It has 75% of its kinetic energy on Ba and 25% on F, and moves the atoms mostly along c. So the crystal would distort at 0 K, unless zero-point motion prevents it. Heat can make such a structure stable, which harmonic phonons can't show.", "The sums over the modes don't count as values, since they need every mode to be real. With every imaginary mode, which is 0.6% of all, taken as a real one of the same size, the sums over the zone give a mean frequency of 171 cm⁻¹, a zero-point energy of 31.7 meV per atom, and at 298 K an entropy of 36.1 and a heat capacity of 23.2 J/(K·mol of atoms). The lowest gap in the spectrum runs from 340 to 422 cm⁻¹.", "The forces are those of its calculated ferromagnetic order at 0 K.", "The remaining notes are on the crystal's structure and ground state.", "The magnetic order is undecided, since the lowest states are too close to rank with confidence."]}, "run_times": {"this_property": ["Our DFT code, r²SCAN single point (11 atoms, 128 k-points, spin-polarised): 82 s on 4 vCPUs (Intel Xeon).", "Our DFT code, r²SCAN single point, 156 runs (spin-polarised): from 8 s (11 atoms, 128 k-points) to 78 s (22 atoms, 64 k-points) on 16 vCPUs, summing to 86 min.", "Our DFT code, PBEsol single point, 2 runs (11 atoms, spin-polarised): 22 s (54 k-points) and 64 s (216 k-points) on 4 vCPUs (Intel Xeon).", "Our DFT code, PBEsol relaxation (11 atoms, 96 k-points, spin-polarised, 6 steps): 17 s on 16 vCPUs (Intel Xeon).", "Our DFT code, PBEsol single point with band energies, 3 runs (11 atoms, 216 k-points, spin-polarised): from 7 s (bands at 15 k-points) to 28 s (bands at 45 k-points) on 16 vCPUs, summing to 56 s.", "Our DFT code, PBEsol DFPT permittivity and Born charges with their ground state (11 atoms, 216 k-points, further k-points of its own for the field's response, spin-polarised): 2.2 min on 16 vCPUs (Intel Xeon).", "phonopy, phonon spectrum and thermal properties from given force constants (11 atoms): 4 s on 4 vCPUs (AMD EPYC).", "phonopy, phonon density of states from given force constants (11 atoms): 3 s on 4 vCPUs (AMD EPYC).", "phonopy, phonon dispersion from given force constants (11 atoms): 2 s on 4 vCPUs (AMD EPYC).", "Together these used 24 vCPU-hours."]}}